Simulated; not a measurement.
{"formula": "BaMg30NiO32", "space_group": "P4/mmm", "property": "magnetic ground state among collinear orders", "method": {"name": "r²SCAN+U (U = 2.4 eV on Ni)", "program": "dft", "known_error": "On oxides and halides with a U in our tests, it told rightly whether a magnet has a net moment or is an antiferromagnet in 158 of 184, missed measured ordered moments by 0.3 μB on average, and gave an order to 10 of 11 that really have none. Its competing phases and elements may have used any of our builds. Put on one zero, their energies agreed within 0.13 meV per atom in nine of ten, but about one magnetic run in fifty ended in another state."}, "notes": ["The moments are spins alone, and a site's is that within a sphere whose radius is about 0.4 of its atom's shortest bond.", "A label such as O1 counts that element's sites, in the structure's order.", "In our tests on oxides of divalent Mn or Ni, the gap in r²SCAN with a U was mostly too narrow, by up to 1.8 eV."], "caution": "Some of these results are doubtful; see the notes after them.", "structure": {"cell": {"a": 8.545, "c": 8.532}, "sites": [["Ba", "1a", 0, 0, 0], ["Mg", "1c", 0.5, 0.5, 0], ["Mg", "1d", 0.5, 0.5, 0.5], ["Mg", "2e", 0, 0.5, 0.5], ["Mg", "2f", 0, 0.5, 0], ["Mg", "4j", 0.2571, 0.2571, 0], ["Mg", "4k", 0.2499, 0.2499, 0.5], ["Mg", "8s", 0.2571, 0, 0.2573], ["Mg", "8t", 0.2507, 0.5, 0.251], ["Ni", "1b", 0, 0, 0.5], ["O", "2g", 0, 0, 0.2776], ["O", "2h", 0.5, 0.5, 0.2516], ["O", "4i", 0, 0.5, 0.2555], ["O", "4l", 0.2785, 0, 0], ["O", "4m", 0.2571, 0, 0.5], ["O", "4n", 0.2556, 0.5, 0], ["O", "4o", 0.2515, 0.5, 0.5], ["O", "8r", 0.2494, 0.2494, 0.2498]], "relaxed_in": "r²SCAN+U (U = 2.4 eV on Ni)", "starting_structure": "a calculated one from the Materials Project"}, "values": {"magnetic_order": "antiferromagnetic", "kind_of_order_is_decided_in_this_method": true, "net_moment_μB_per_formula_unit": 0.0, "site_moments_μB": {"Ni": [1.63, -1.63], "O1": [0.04, -0.04], "O5": [0.05, -0.05]}, "list_of_orders": [{"order": "the ground state's order (spins opposed in all of the Ni–Ni pairs at 8.54 Å)", "energy_meV_per_magnetic_atom": -1.4}, {"order": "spins opposed in 2/3 of the Ni–Ni pairs at 8.54 Å", "energy_meV_per_magnetic_atom": -1.4}, {"order": "spins opposed in 1/3 of the Ni–Ni pairs at 8.54 Å", "energy_meV_per_magnetic_atom": -1.4}, {"order": "parallel spins", "energy_meV_per_magnetic_atom": 0}]}, "ground_state": {"method": "r²SCAN+U", "program": "dft", "energy_above_hull_meV_per_atom": 83}, "notes_on_the_results": {"notes": ["By their coarse meshes of k-points, the list's energies can be several meV off.", "Spins are opposed in all of the Ni–Ni pairs at 8.54 Å and in none at 12.08 Å. The spins form alternating (111) layers, 4.9 Å apart. With its spins parallel, the net moment is 2.00 μB per formula unit, which counts the spin outside the spheres too. The spins lie 8.5 Å or more apart and hardly couple, so they would be paramagnetic at all but the lowest temperatures.", "This is the lowest state found from seven collinear starts. The list's distances and energies, per Ni, are from rougher runs with fewer k-points, on the structure relaxed from parallel spins. With the full k-points, and relaxed only where that promised a gain, this state lies 1.4 meV per Ni below parallel spins. Relaxing this order promised next to no gain, so its structure is the one to which the parallel start relaxed. The list leaves out the state without moments, which lies at +1547."]}}